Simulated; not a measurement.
{"subject": "Diffusion of one Sn adatom on Rh(111)", "series": ["Adatoms on Rh(111), in which the adatom changes", "Sn adatoms on metals' close-packed faces, in which the substrate's metal changes"], "substrate": "The cell has Rh₆₄ and one adatom, in 10.69 × 10.69 Å at 60°, and is 22.1 Å high. It was cut from the fcc crystal (a = 3.780 Å in PBEsol), with close-packed rows along x, and its lowest 32 atoms are held. The clean slab was relaxed in each semilocal method, also from one random shake, which found nothing lower by over 0.02 eV. No other reconstruction was tried, whatever the real face does.", "method": {"PBEsol": "Plane-wave PAW in the DFT code, with a cutoff of 420 eV (the middle of a smooth one), 3 × 3 k-points centred on Γ, Gaussian smearing of 0.15 eV extrapolated to zero, and a dipole correction. Sites and saddles were run without spin, unless a test of each found a lower magnetic state. Each site and saddle is converged to 0.03 eV/Å on DFT's own forces, and each saddle's DFT curvature along its path is negative or nearly zero, unless a doubt says otherwise. Forces had an SCF tolerance of 1e-6 eV an atom, which is looser than the default. Each energy had the default, and the program's search for lower electronic states. In a magnetic slab that search keeps the order of the slab's moments.", "r²SCAN+rVV10": "Converged in the same way at its own lattice constant (+0.2%), with a cutoff of 450 eV. Its points began at PBEsol's, and it had no search of its own for other sites or paths.", "RPBE": "Converged in the same way at its own lattice constant (+1.9%), with a cutoff of 420 eV. Its points began at PBEsol's, and it had no search of its own for other sites or paths.", "search": "The learned potential PET-MAD-S v1.6.0, corrected to this case's 9 PBEsol points, proposed the structures. From 6 unlike places it found 2 sites and traced 1 path between sites, and 4 exchanges with one surface atom, of which DFT followed the lowest if it came within about 0.6 eV of the hops. Every energy here is DFT's, but which sites a saddle joins, and the stability of each point in other directions, rest on that corrected potential. An exchange that DFT didn't follow can still end far below the adatom's lowest site.", "left_out": "The energies have no zero-point or thermal part, and no spin–orbit coupling. The cell is neutral, and the surface has no defects but those named."}, "known_errors": ["Against 87 measured barriers on flat faces, mostly of metals, r²SCAN+rVV10's median error is 26% (0.08 eV), more often too high than too low, which misses our mark of 20%. Between cases that share an adatom or a substrate and differ by over 0.1 eV, it has the right order in 169 of 186 pairs, with a mean error of 47% of the mean difference. The measurements have errors too, and those of different laboratories sometimes differ severalfold. On the 67 that all three have, the median errors are 25% in r²SCAN+rVV10, 26% in PBEsol and 19% in RPBE.", "Against 26 measured adsorption energies of metal atoms, nearly all on metals, r²SCAN+rVV10's median error is 26% (0.53 eV; always guessing the measured median gives 15%), and it binds too strongly in 21. That misses our mark of 10%.", "A harder search from other starts, begun on another potential, was made for 24 random cases of this sort. It changed none of 31 barriers by over 0.03 eV, and 2 more had a value in only one of the searches. Rearranged structures are only met by chance, and it met one over 0.1 eV below the usual search's lowest in 1 of those cases. In one its lowest site was 1.6 eV (20%) higher.", "In 15 random cases on flat metals, two more layers with a finer k-mesh and more vacuum changed barriers by a mean of 0.01 eV (2% of their mean size) and at most 0.03 eV, and adsorption energies by a mean of 0.04 eV (1% or less of their mean size) and at most 0.14 eV. In 1 case the larger cell gave no barrier. In one more the two cells' lowest sites were unlike structures, 2.8 eV apart.", "In 11 random cases on flat metals, a wider cell changed barriers by a mean of 0.01 eV (3% of their mean size) and at most 0.07 eV, and adsorption energies by a mean of 0.04 eV (1% of their mean size) and at most 0.11 eV. In one more the two cells' lowest sites were unlike structures, 1.1 eV apart."], "meanings": "An adsorption energy is from the clean slab and the free atom, and is negative where the atom binds. A barrier for hopping is the highest saddle on the lowest route that was found from the adatom's lowest site to a copy of it, less that site's energy. A structure counts as rearranged, and not as a site, if an atom of the slab has left its place, or if the adatom lies over 2 Å below where it would touch the slab from above (by covalent radii).", "doubts": ["Some of these results are doubtful; see the notes after them."], "energies_eV": {"barrier for hopping, in the easiest direction": {"PBEsol": 0.124, "r²SCAN+rVV10": 0.135, "RPBE": 0.11}, "adsorption energy": {"PBEsol": -5.014, "r²SCAN+rVV10": -4.923, "RPBE": -4.069}}, "agreement_between_methods": ["The barrier for hopping spans 0.025 eV among these 3 methods, or 20% of their mean size.", "The adsorption energy spans 0.945 eV among these 3 methods, or 20% of their mean size.", "They agree on the sign of each energy that more than one of them gives."], "rates_per_second": {"about": "At 25, 100, 250 and 400 °C, for crossing one copy of that saddle from the site that its barrier counts from, by transition-state theory with no tunnelling or recrossing. Every method takes PBEsol's prefactors, which treat the adatom alone, on a held slab, as a quantum harmonic oscillator. The prefactors haven't been checked against measurements, and an error of 0.1 eV in a barrier changes a rate 49-fold at 25 °C and 5.6-fold at 400 °C.", "hopping, in the easiest direction": {"prefactor": "1.5e12, 1.5e12, 1.5e12, 1.5e12 (from vibrations of 2.0, 2.0 and 4.7 THz at the site, and 2.7 and 4.8 THz across the saddle)", "note": "The barrier is under 3 kT from 250 °C in PBEsol, r²SCAN+rVV10 and RPBE. The motion is then no longer by separate hops, and the rate is only a scale.", "PBEsol": "1.2e10, 3.2e10, 9.7e10, 1.8e11", "r²SCAN+rVV10": "8.0e9, 2.3e10, 7.6e10, 1.5e11", "RPBE": "2.1e10, 5.0e10, 1.3e11, 2.3e11", "fastest_over_slowest": "2.6, 2.2, 1.7, 1.5"}}, "routes_in_PBEsol": {"barrier for hopping, in the easiest direction": "Routes of this height span the whole plane. On the corrected potential one of them has 2 moves, of 1.5 and 1.5 Å, and advances by (-2.7, 0.0) Å."}, "sites_and_saddles_in_PBEsol": {"lowest site": {"place": "an hcp hollow (above an atom of the second layer)", "nearest_neighbours_A": "2 Rh at 2.62, 1 Rh at 2.63", "height_over_the_clean_slab's_outermost_atom_A": 2.12, "most_displaced_atom_of_the_slab": "Rh, by 0.07 Å", "adatom's_Bader_charge_e": 0.56, "adatom's_Hirshfeld_moment_muB": 0.0, "change_in_the_work_function_eV": -0.34, "atoms_around_the_adatom_A": "Sn 0.00 0.00 0.00; Rh 1.39 0.80 -2.08; Rh -1.39 0.80 -2.08; Rh 0.00 -1.60 -2.08; Rh 0.00 3.10 -2.11; Rh 2.68 -1.55 -2.11; Rh -2.68 -1.55 -2.11"}, "saddle of the hop": {"energy_over_the_lowest_site_eV": 0.124, "place": "a bridge", "nearest_neighbours_A": "2 Rh at 2.56", "height_over_the_clean_slab's_outermost_atom_A": 2.16, "most_displaced_atom_of_the_slab": "Rh, by 0.07 Å", "adatom's_Bader_charge_e": 0.55, "adatom's_Hirshfeld_moment_muB": 0.0, "change_in_the_work_function_eV": -0.35, "adatom's_rough_share_of_the_motion_along_the_path": 0.96, "atoms_around_the_adatom_A": "Sn 0.00 0.00 0.00; Rh -1.40 -0.01 -2.15; Rh 1.40 -0.01 -2.15; Rh 0.00 2.28 -2.10; Rh 0.00 -2.34 -2.10; Rh -2.69 2.30 -2.15; Rh 2.69 2.30 -2.15; Rh 2.68 -2.35 -2.16; Rh -2.68 -2.35 -2.16"}, "other site 1": {"energy_over_the_lowest_site_eV": 0.012, "place": "an fcc hollow (above no atom of the second layer)", "nearest_neighbours_A": "3 Rh at 2.63", "height_over_the_clean_slab's_outermost_atom_A": 2.15, "most_displaced_atom_of_the_slab": "Rh, by 0.05 Å", "adatom's_Bader_charge_e": 0.56, "adatom's_Hirshfeld_moment_muB": 0.0, "change_in_the_work_function_eV": -0.33, "atoms_around_the_adatom_A": "Sn 0.00 0.00 0.00; Rh 1.36 -0.79 -2.11; Rh -1.36 -0.79 -2.11; Rh 0.00 1.57 -2.11; Rh 0.00 -3.10 -2.13; Rh 2.69 1.55 -2.13; Rh -2.69 1.55 -2.13"}}, "clean_surface": {"work_function_eV": {"PBEsol": 5.29, "r²SCAN+rVV10": 5.21, "RPBE": 4.95}, "top_layer's_d_band_centre_from_the_Fermi_level_eV": {"PBEsol": {"Rh": -1.87}}, "largest_Hirshfeld_moment_of_an_atom_muB": {"PBEsol": 0.0, "r²SCAN+rVV10": 0.5, "RPBE": 0.0}}, "free_atom": {"moment_muB": {"PBEsol": 2.0, "r²SCAN+rVV10": 2.0, "RPBE": 2.0}, "has_fractional_occupations_in": ["PBEsol"]}, "notes_on_the_results": {"doubts": ["The clean slab is magnetic in r²SCAN+rVV10 (up to 0.50 μB on an atom), but not in PBEsol and RPBE. That magnetism may be an error of the functional, which its values then carry."]}, "run_times": ["r²SCAN+rVV10 relaxation of a bulk metal in the DFT code (1 atoms): 9 s on 8 vCPUs (AMD EPYC).", "r²SCAN+rVV10 relaxation of a clean slab (64 atoms): 1,197 s on 16 vCPUs (AMD EPYC).", "PBEsol relaxation of a bulk metal in the DFT code (1 atoms): 8 s on 8 vCPUs (AMD EPYC).", "PBEsol relaxation of a clean slab, 2 runs (64 atoms): 31 to 162 s each on 16 vCPUs (AMD EPYC).", "search for sites and paths on the learned potential PET-MAD-S v1.6.0 (65 atoms): 221 s on 8 vCPUs (AMD EPYC).", "PBEsol single points that steer the search in the DFT code, 2 runs (65 atoms): 15 to 22 s each on one H100.", "search for sites and paths on the learned potential PET-MAD-S v1.6.0, corrected to the DFT points so far, 2 runs (65 atoms): 186 to 248 s each on 8 vCPUs (AMD EPYC, Intel Xeon).", "PBEsol points that settle a minimum, and its search for lower states, in the DFT code, 2 runs (65 atoms): 30 to 39 s each on one H100.", "PBEsol points that settle a saddle, and its search for lower states, in the DFT code (65 atoms): 31 s on one H100.", "PBEsol single point of a clean slab, with the search for lower states, in the DFT code (64 atoms): 168 s on 16 vCPUs (AMD EPYC).", "PBEsol states of a free atom in the DFT code (1 atoms): 70 s on 8 vCPUs (AMD EPYC).", "PBEsol single points for the adatom's vibrations in the DFT code, 2 runs (65 atoms): 18 to 25 s each on one H100.", "r²SCAN+rVV10 single point of a clean slab, with the search for lower states, in the DFT code (64 atoms): 282 s on 16 vCPUs (AMD EPYC).", "r²SCAN+rVV10 states of a free atom in the DFT code (1 atoms): 148 s on 8 vCPUs (AMD EPYC).", "r²SCAN+rVV10 points that settle a minimum, and its search for lower states, in the DFT code, 2 runs (65 atoms): 31 to 33 s each on one H100.", "r²SCAN+rVV10 points that settle a saddle, and its search for lower states, in the DFT code (65 atoms): 35 s on one H100.", "RPBE relaxation of a bulk metal in the DFT code (1 atoms): 8 s on 8 vCPUs (AMD EPYC).", "RPBE relaxation of a clean slab, 2 runs (64 atoms): 42 to 255 s each on 16 vCPUs (AMD EPYC).", "RPBE single point of a clean slab, with the search for lower states, in the DFT code (64 atoms): 211 s on 16 vCPUs (AMD EPYC).", "RPBE states of a free atom in the DFT code (1 atoms): 39 s on 8 vCPUs (AMD EPYC).", "RPBE points that settle a minimum, and its search for lower states, in the DFT code, 2 runs (65 atoms): 27 to 28 s each on one H100.", "RPBE points that settle a saddle, and its search for lower states, in the DFT code (65 atoms): 31 s on one H100."]}